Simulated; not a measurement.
{"series": "Knocking In, kicked with any ligands of its own, off a rearranged form of amorphous InGaZnO₄ with OH, along the normal, after a modification (added HF)", "what_changes": "the coverage, and with it the site", "about": "These values are gathered from the members' own records, and the series may have further members that aren't given here. A pair of members is compared in the methods that have both. The methods disagree on it if two put it in opposite orders, each by more than any stated margin, and it's otherwise too close to tell if one is within that margin. Signs are counted likewise. A percentage is null where the mean size is within the margin. Agreement between methods doesn't show that they're right.", "quantities": [{"quantity": "the frozen removal energy, in eV", "methods_and_checks": ["In VASP, on few k-points. The energy to take the kicked atoms far away with every atom frozen, theirs and the slab's, as single points on the r²SCAN structure. The slab and the free atoms are each neutral, and each the lowest that a few starting spins led to. The other methods start from r²SCAN's electronic states, and only rVV10 has long-range dispersion. Nothing relaxes, so it's more than a desorption energy. It can't be measured."], "members": [{"member": "none: In from atom 69, with 6 bonds to O", "note": "Its own record lists doubts.", "r²SCAN": 12.39, "r²SCAN+rVV10": 12.69, "PBEsol": 12.1, "RPBE": 10.17, "HSE06": 12.78}, {"member": "6 in the cell, or 5.2 per nm²: In(OH₂) from atom 69, with 5 bonds to F and O", "note": "Its own record lists doubts.", "r²SCAN": 13.95, "r²SCAN+rVV10": 14.33, "PBEsol": 13.45, "RPBE": 11.41, "HSE06": 14.36}, {"member": "8 in the cell, or 6.9 per nm²: In(OH₂) from atom 60, with 5 bonds to O", "note": "Its own record lists doubts.", "r²SCAN": 13.73, "r²SCAN+rVV10": 14.13, "PBEsol": 13.32, "RPBE": 11.26, "HSE06": 14.33}], "agreement": {"margin": 0.1, "all methods": {"on_each_member's_sign": {"agree": 3, "disagree": 0}, "on_each_pair's_order": {"agree": 2, "disagree": 0, "too_close_to_tell": 1}}, "r²SCAN+rVV10 against r²SCAN": {"on_each_member's_sign": {"agree": 3, "disagree": 0}, "on_each_pair's_order": {"agree": 3, "disagree": 0}, "mean_difference": 0.36, "mean_absolute_difference_as_percent_of_the_mean_size": 2.7, "mean_absolute_difference_in_changes_between_members_as_percent_of_their_mean_size": 6.4}, "PBEsol against r²SCAN": {"on_each_member's_sign": {"agree": 3, "disagree": 0}, "on_each_pair's_order": {"agree": 3, "disagree": 0}, "mean_difference": -0.4, "mean_absolute_difference_as_percent_of_the_mean_size": 3.0, "mean_absolute_difference_in_changes_between_members_as_percent_of_their_mean_size": 13.5}, "RPBE against r²SCAN": {"on_each_member's_sign": {"agree": 3, "disagree": 0}, "on_each_pair's_order": {"agree": 3, "disagree": 0}, "mean_difference": -2.41, "mean_absolute_difference_as_percent_of_the_mean_size": 18.0, "mean_absolute_difference_in_changes_between_members_as_percent_of_their_mean_size": 20.5}, "HSE06 against r²SCAN": {"on_each_member's_sign": {"agree": 3, "disagree": 0}, "on_each_pair's_order": {"agree": 2, "disagree": 0, "too_close_to_tell": 1}, "mean_difference": 0.467, "mean_absolute_difference_as_percent_of_the_mean_size": 3.5, "mean_absolute_difference_in_changes_between_members_as_percent_of_their_mean_size": 13.5}}}]}